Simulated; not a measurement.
{"formula": "Sr2IF3", "space_group": "C2/m", "property": "refractive index and optical absorption", "method": {"name": "r²SCAN with spin–orbit coupling, by independent particles, with the shift that would give HSE06's gap without the coupling, and without excitons, local fields or phonons", "program": "dft", "known_error": "In our tests it missed 15 measured gaps of compounds of Tl, Pb or Bi by 0.4 eV on average, mostly too low, and eight refractive indices were 4% too high."}, "notes": ["Each transition is smeared by 0.1 eV, which limits how well an onset is placed.", "The onsets rest on HSE06's gap, which is too narrow in such halides, and leave out excitons, which lower a real edge and so take back part of that error. In our tests on five, that gap lay from 1.5 eV under the measured edge of absorption to 0.3 above it.", "The remaining notes are on the crystal's structure and ground state.", "The gap of a halide in r²SCAN is typically 25 to 35% too narrow, by our tests.", "With spin–orbit coupling a gap in r²SCAN is usually too narrow, so it needn't be nearer the real one than the gap without."], "values": {"refractive_index_at_long_wavelengths": 1.72, "electronic_permittivity": 2.96, "refractive_index_at_589_nm": 1.75, "refractive_index_at_589_nm_by_polarisation": {"at 13° from c": 1.72, "at 35° from a": 1.75, "along b": 1.78}, "birefringence_at_long_wavelengths": 0.046, "birefringence_at_589_nm": 0.053, "abbe_number": 33, "onset_of_direct_absorption_at_1_per_μm_eV": 5.08, "onset_above_band_gap_eV": 0.11, "onset_of_direct_absorption_at_10_per_μm_eV": 5.69, "direct_absorption_at_589_nm_per_μm": 0, "efficiency_of_an_ideal_solar_cell_0.5_μm_thick_by_direct_absorption_percent": 0.0}, "structure": {"cell": {"a": 14.877, "b": 4.155, "c": 9.273, "beta": 112.56}, "sites": [["Sr", "4i", 0.0135, 0, 0.2301], ["Sr", "4i", 0.3325, 0, 0.3971], ["I", "4i", 0.3556, 0, 0.928], ["F", "4i", 0.1151, 0, 0.6813], ["F", "4i", 0.1767, 0, 0.4346], ["F", "4i", 0.4763, 0, 0.6387]], "relaxed_in": "r²SCAN", "starting_structure": "a calculated one from the Alexandria database"}, "ground_state": {"method": "r²SCAN", "program": "dft", "energy_above_hull_meV_per_atom": 57, "magnetic_order": "none"}, "notes_on_the_results": {"notes": ["Every transition is moved up by 0.42 eV, which without the coupling would make the least direct gap 5.29 eV, as in HSE06. The coupling narrows r²SCAN's least direct gap by 0.28 eV, to 4.59 eV, which the shift makes 5.01 eV. It narrows r²SCAN's band gap by 0.19 eV, and the same change turns the 5.15 eV in HSE06 into 4.97 eV.", "Some polarisation reaches 1 per μm at 5.04 eV, and at 5.60 eV all of them do, a spread of 0.56 eV. The first polarisation lies along b and the last nearly perpendicular to the ab plane, 90° apart.", "Up to 12 eV, the mean ε₂, smoothed by 0.1 eV, has a peak of 5.5 at 7.7 eV.", "Without the coupling, by the same functional and shift, absorption would reach 1 per μm at 5.34 eV, which is 0.19 eV above its band gap of 5.15 eV; the spread between polarisations would be 0.83 eV; the index at 589 nm would be 1.75; the Abbe number would be 34.2; a film's efficiency would be 0.0%."]}, "run_times": {"this_property": ["r²SCAN single point (12 atoms, 36 k-points): 5 s on 4 vCPUs (AMD EPYC).", "HSE06 single point with band energies (12 atoms, 24 k-points, bands at 6 k-points): 12 s on 16 vCPUs (AMD EPYC).", "r²SCAN+SOC single point with band energies (12 atoms, 36 k-points, with a search for the band edges over many further k-points): 7 s on 16 vCPUs (AMD EPYC).", "r²SCAN+SOC single point with independent-particle optics (12 atoms, 60 k-points, 1,620-point k-mesh for the optics, 256 bands): 4.6 min on 16 vCPUs (AMD EPYC).", "r²SCAN single point with independent-particle optics (12 atoms, 60 k-points, 1,620-point k-mesh for the optics, 128 bands): 33 s on 16 vCPUs (AMD EPYC).", "r²SCAN single point with independent-particle optics (12 atoms, 60 k-points, 128 bands, k·p interpolation between the k-points): 38 s on 4 vCPUs (AMD EPYC).", "Together these used 90 vCPU-minutes."]}}